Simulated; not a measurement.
{"formula": "CoSbAsO6", "space_group": "P-31c", "property": "altermagnetism and spin splitting", "method": {"name": "r²SCAN+U (U = 2.3 eV on Co)", "program": "dft", "known_error": "Its classing of a given order agreed with a second analysis for all 137 antiferromagnets in our tests, and r²SCAN overstated the largest splitting by 40% in the one metal that we set against photoemission (Yang et al., arXiv:2405.12575)."}, "notes": ["These values belong to the calculated collinear order, which may well not be the real one, and another order would have others.", "In the calculated order, spins are opposed in all of the Co–Co pairs at 4.47 Å and in none at 5.00 Å. The real crystal's pattern can be another.", "The remaining notes are on the crystal's structure and ground state.", "In our tests on oxides, the gap in r²SCAN with a U missed measured ones by 0.5 eV on average, and was about as often too wide as too narrow.", "r²SCAN+U can choose the wrong magnetic order, or give one to a crystal that really has none."], "values": {"is_altermagnet": true, "largest_spin_moment_within_a_sphere_μB": 2.68, "wave_type": "g", "mean_splitting_in_the_top_1_eV_of_filled_states_eV": 0.015, "mean_splitting_in_the_bottom_1_eV_of_empty_states_eV": 0.003, "largest_splitting_in_those_filled_states_eV": 0.142, "is_clearly_below_other_sorts_of_order": null, "best_other_order_less_best_altermagnet_meV_per_magnetic_atom": 1.9}, "structure": {"cell": {"a": 5, "c": 8.946}, "sites": [["Co", "2b", 0, 0, 0], ["Sb", "2c", "1/3", "2/3", 0.25], ["As", "2d", "2/3", "1/3", 0.25], ["O", "12i", 0.0215, 0.3685, 0.6346]], "relaxed_in": "r²SCAN+U (U = 2.3 eV on Co)", "starting_structure": "a calculated one from the Alexandria database"}, "ground_state": {"method": "r²SCAN+U", "program": "dft", "energy_above_hull_meV_per_atom": 55, "magnetic_order": "antiferromagnetic"}, "notes_on_the_results": {"notes": ["It is an altermagnet, of g-wave type. No translation or inversion takes one spin's atoms to the other's, but a twofold rotation does. So the two spins' bands are split, with a sign that changes across four surfaces through Γ. Of the orders that were searched, the best that isn't an altermagnet lies 1.9 meV per Co higher. That compares the best order of each sort on the structure and k-points of the search's rougher runs, and so leaves out what each gains by relaxing. An order that alternates from cell to cell is no altermagnet. For each of the 3 distinct ways to double the cell, the one that is most like this order was also run, with no atom moved from this order's own relaxed structure. The lowest of those, which alternates across the (101) planes, lies 2.9 meV per Co higher. The energy that is given for the best other order counts the lowest of the doubled cells too.", "The splittings leave out spin–orbit coupling, and are between each band and the same band of the other spin at its k-point. A mean splitting is over a mesh of 1,009 k-points that is skewed to keep off the planes where symmetry allows no splitting. The largest splitting found in the top 1 eV of the filled states is 0.14 eV, between −1.14 and −0.99 eV from the valence top, at a point near k = (0.33, −0.07, 0.32). Bands are paired in order of energy, which understates a splitting where they cross. Here k is in the reciprocal axes of the conventional cell."]}, "run_times": {"this_property": ["r²SCAN+U single point with band energies (18 atoms, 320 k-points, bands at 504 k-points, spin-polarised): 43 s on 16 vCPUs (AMD EPYC).", "r²SCAN+U single point, 4 runs (spin-polarised): from 11 s (18 atoms, 144 k-points) to 49 s (36 atoms, 72 k-points) on 16 vCPUs (AMD EPYC), summing to 1.9 min.", "Together these used 42 vCPU-minutes."]}}